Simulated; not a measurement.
{"formula": "Zr2Ni", "space_group": "I4/mcm", "property": "the elastic constants, and the bulk, shear and Young's moduli", "method": {"name": "small strains, starting from the crystal as relaxed in r²SCAN+D4", "program": "our DFT code", "run_in": "r²SCAN+D4", "as_run": ["Our DFT code strained the relaxed crystal, in r²SCAN+D4."], "in_general": "The cell is strained slightly along each independent direction, its atoms are relaxed, and the elastic constants are read from the stresses, in the ground state's own method and magnetic order. The moduli are Hill's means for a dense polycrystal at 0 K. They say how a perfect crystal gives at first, and nothing of when it yields or breaks. Our DFT code, VASP or ABINIT gives the forces and stresses, and our own scripts fit the constants to them. Outside our DFT code they also relax the atoms, and they correct VASP's stress for its cutoff."}, "notes": ["Our DFT code strained the relaxed crystal, in r²SCAN+D4."], "caution": "Some of these results are doubtful; see the notes after them.", "structure": {"cell": {"a": 6.463, "c": 5.23}, "sites": [["Zr", "8h", 0.1642, 0.6642, 0], ["Ni", "4a", 0, 0, 0.25]], "relaxed_in": "r²SCAN+D4", "starting_structure": "a measured one from the Crystallography Open Database"}, "values": {"bulk_modulus_in_GPa": 124, "shear_modulus_in_GPa": 18, "Young's_modulus_in_GPa": 51}, "notes_on_the_results": {"notes": ["Elastic constants in GPa (atoms relaxed under strains of about 2%, x along a and y in the plane of a and b): C₁₁ = 167, C₁₂ = 137, C₁₃ = 89.8, C₃₃ = 162, C₄₄ = 24.7, C₆₆ = 4.7.", "A polycrystal, by Hill's mean: bulk modulus 124 GPa, shear modulus 18.0 GPa, Young's modulus 51.4 GPa, Poisson's ratio 0.43. The crystal is so anisotropic that the mean is only a rough guide, since Reuss's and Voigt's bounds put the shear modulus between 13.1 and 22.9 GPa.", "A scan of these strained cells with the program dftd4 found no sharp step in D4."]}, "run_times": {"this_calculation": ["Our DFT code, r²SCAN+D4 relaxation in a fixed cell for the elastic constants, 5 runs (6 atoms, 13×13×13 k-mesh): from 26 s (3 steps) to 2.3 min (4 steps) on 16 vCPUs, summing to 6.1 min.", "dftd4, D4 dispersion coefficients under strain (6 atoms): 1 s on 4 vCPUs (Intel Xeon).", "Together these used 98 vCPU-minutes."]}}